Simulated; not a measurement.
{"material": "amorphous Lu₂O₃ on In₂AsP", "family": "amorphous insulators on silicon, germanium and other cubic channels", "design": {"channel": "In2AsP", "host": "Lu", "guest": null, "share": 0.3, "nitrogen": 0}, "what": "one periodic stack of amorphous Lu₂O₃ and In₂AsP(001), with two interfaces", "formula": "In48Lu58As20O99P20", "method": "A stack is periodic, with two abrupt interfaces on In₂AsP(001), and has no native oxide, interlayer, hydrogen or fixed charge. Both of the channel's faces end in In. The insulator has just enough extra anions to take the electrons of the faces' cut bonds. The channel is an unstrained, ordered cell of eight atoms, and not a random alloy. The insulator was melted and quenched between the faces by the learned potential PET-MAD, with every mass set to 25 u, under restraints that keep the channel whole, its back bonds free of anions, the anions apart and the film unpolarised. Then r²SCAN relaxed it for up to about eight steps at one k-point, with the channel's inner planes held, and lined up the two sides by the potentials at their atoms. The insulator's edges are medians over 6 cells of the glass alone, which PET-MAD quenched and r²SCAN relaxed. They are from PBE0 with 1/ε∞ of exact exchange, in one snapshot of PET-MAD's zero-point and 300 K vibrations. The channel's edges are HSE06's at r²SCAN's lattice, with the valence edge raised as spin–orbit coupling raises r²SCAN's. The code is our DFT code, but for the channel's lattice and spin–orbit shift and the glass's ε∞, which are VASP's.", "check_against_measurements": {"summary": "This method failed its check, against internal photoemission from one group on 12 channels and photoemission from seven groups on silicon. Between channels, a change in the insulator's conduction edge over the channel's valence edge was 0.68 eV off (root mean square), where 0.5 was allowed and predicting no change gives 0.70. A change of insulator was 0.69 eV off for electrons, against 0.64, and 0.87 for holes, against 0.92. Without silica, both were about twice as far off as predicting no change. Against internal photoemission, the conduction edges of insulators other than silica lay 0.5 eV too low on silicon, on average, and 0.5 eV too high on germanium. Barriers for holes were 0.7 eV too high on average, and Al₂O₃'s and HfO₂'s on silicon 0.9 to 2.3 eV too high. Nine of the alloy channels weren't compared, SiGe among them. The channel's gap, which the barrier for electrons subtracts, is unchecked, as are the density, the permittivity and the bonds.", "properties": {}}, "caveats": ["The potential feels no long-range field, and it sets where the ions near the interface end up, and so the interface's dipole. Melting eight pairs again in r²SCAN moved their mean barriers by up to 0.7 eV, and the standard errors leave that out.", "A stack has a gap if r²SCAN gives it over 0.3 eV at its one k-point. The others are averaged in, and the mean is unsound if they are the majority.", "By our own rule, a cell is partly crystallised if its cations' strongest Bragg peak is over half a perfect crystal's. Glassy ones have 0.15 to 0.4 of it, and some lie between.", "The hybrid's gaps of these glasses can miss those of real films by about 2 eV either way. Silica's is 9.9 eV against a measured 8.9 (Afanas'ev and Stesmans, 2000)."], "this_stack": {"electron_barrier_ev": 2.693, "hole_barrier_ev": 2.058, "r2scan_gap_at_one_k_point_ev": 1.493}, "mean_of_all_stacks": {"electron_barrier_ev": 2.565, "hole_barrier_ev": 2.186, "percent_with_a_gap": 100.0}, "partly_crystallised": false, "strongest_bragg_peak_of_the_cations": 0.242, "mean_atom_of_the_channel_faces": {"bonds_to_insulator_anions": 2.625, "bonds_to_insulator_cations": 0.0, "bonds_along_the_face": 0.0, "share_with_under_four_bonds": 0.0}, "largest_force_left_ev_angstrom": 0.093, "quench_ps": 14.4, "structure_from_learned_potential": {"lattice_angstrom": [[12.012, 0.0, 0.0], [0.0, 12.012, 0.0], [0.0, 0.0, 31.738]], "sites_fractional": [["In", 0.0367, 0.9965, 0.4809], ["In", 0.2313, 0.2421, 0.4689], ["In", 0.0312, 0.5281, 0.4773], ["In", 0.2601, 0.7529, 0.4617], ["In", 0.4598, 0.0164, 0.4842], ["In", 0.7154, 0.233, 0.4781], ["In", 0.472, 0.4643, 0.482], ["In", 0.7995, 0.8109, 0.4655], ["P", 0.1168, 0.3819, 0.4255], ["As", 0.3694, 0.1257, 0.4212], ["P", 0.1267, 0.8784, 0.4223], ["As", 0.3877, 0.6113, 0.4252], ["P", 0.6154, 0.3734, 0.4292], ["As", 0.8748, 0.1183, 0.4348], ["P", 0.6203, 0.8889, 0.4306], ["As", 0.8747, 0.6267, 0.426], ["In", 0.9956, 0.2456, 0.381], ["In", 0.2449, 0.0001, 0.3751], ["In", 0.0034, 0.7493, 0.3766], ["In", 0.2455, 0.4989, 0.3781], ["In", 0.505, 0.2514, 0.3774], ["In", 0.7466, 0.0048, 0.3801], ["In", 0.5132, 0.7532, 0.3799], ["In", 0.7413, 0.4983, 0.3789], ["P", 0.125, 0.125, 0.3312], ["As", 0.375, 0.375, 0.3312], ["P", 0.125, 0.625, 0.3312], ["As", 0.375, 0.875, 0.3312], ["P", 0.625, 0.125, 0.3312], ["As", 0.875, 0.375, 0.3312], ["P", 0.625, 0.625, 0.3312], ["As", 0.875, 0.875, 0.3312], ["In", 0.004, 0.0, 0.2838], ["In", 0.246, 0.25, 0.2838], ["In", 0.004, 0.5, 0.2838], ["In", 0.246, 0.75, 0.2838], ["In", 0.504, 0.0, 0.2838], ["In", 0.746, 0.25, 0.2838], ["In", 0.504, 0.5, 0.2838], ["In", 0.746, 0.75, 0.2838], ["P", 0.125, 0.375, 0.2365], ["As", 0.375, 0.125, 0.2365], ["P", 0.125, 0.875, 0.2365], ["As", 0.375, 0.625, 0.2365], ["P", 0.625, 0.375, 0.2365], ["As", 0.875, 0.125, 0.2365], ["P", 0.625, 0.875, 0.2365], ["As", 0.875, 0.625, 0.2365], ["In", 0.004, 0.25, 0.1892], ["In", 0.246, 0.0, 0.1892], ["In", 0.004, 0.75, 0.1892], ["In", 0.246, 0.5, 0.1892], ["In", 0.504, 0.25, 0.1892], ["In", 0.746, 0.0, 0.1892], ["In", 0.504, 0.75, 0.1892], ["In", 0.746, 0.5, 0.1892], ["P", 0.125, 0.125, 0.1419], ["As", 0.375, 0.375, 0.1419], ["P", 0.125, 0.625, 0.1419], ["As", 0.375, 0.875, 0.1419], ["P", 0.625, 0.125, 0.1419], ["As", 0.875, 0.375, 0.1419], ["P", 0.625, 0.625, 0.1419], ["As", 0.875, 0.875, 0.1419], ["In", 0.0093, 0.999, 0.095], ["In", 0.2468, 0.2491, 0.0929], ["In", 0.0028, 0.5056, 0.0926], ["In", 0.2428, 0.7536, 0.0925], ["In", 0.5042, 0.0025, 0.0925], ["In", 0.7457, 0.2507, 0.0959], ["In", 0.4962, 0.5111, 0.0963], ["In", 0.7448, 0.7502, 0.0923], ["P", 0.1319, 0.3846, 0.0452], ["As", 0.376, 0.1252, 0.0423], ["P", 0.1272, 0.8843, 0.0433], ["As", 0.373, 0.6301, 0.0437], ["P", 0.6338, 0.3948, 0.0547], ["As", 0.8892, 0.1359, 0.0493], ["P", 0.6281, 0.88, 0.0409], ["As", 0.8817, 0.6388, 0.0415], ["In", 0.0148, 0.2592, 0.9977], ["In", 0.2471, 0.9995, 0.9893], ["In", 0.997, 0.7798, 0.9917], ["In", 0.258, 0.4943, 0.9912], ["In", 0.5005, 0.286, 0.0114], ["In", 0.79, 0.987, 0.0048], ["In", 0.4887, 0.768, 0.9942], ["In", 0.7635, 0.4922, 0.0011], ["O", 0.3694, 0.8425, 0.502], ["O", 0.8864, 0.9128, 0.6667], ["Lu", 0.7469, 0.5603, 0.5072], ["O", 0.3194, 0.5929, 0.9377], ["O", 0.8929, 0.8989, 0.9634], ["Lu", 0.7747, 0.2515, 0.9356], ["Lu", 0.3244, 0.6458, 0.6268], ["Lu", 0.2835, 0.8002, 0.7126], ["O", 0.9686, 0.2298, 0.9338], ["O", 0.3938, 0.3821, 0.9715], ["Lu", 0.3128, 0.0124, 0.8758], ["Lu", 0.2355, 0.5105, 0.8861], ["Lu", 0.9373, 0.0356, 0.617], ["Lu", 0.4336, 0.2426, 0.54], ["Lu", 0.8054, 0.7951, 0.5752], ["O", 0.9197, 0.6095, 0.5221], ["O", 0.158, 0.4102, 0.939], ["Lu", 0.0742, 0.5265, 0.6831], ["O", 0.4792, 0.6459, 0.8413], ["O", 0.0908, 0.1619, 0.5028], ["Lu", 0.7163, 0.2889, 0.6708], ["O", 0.0811, 0.4737, 0.6169], ["Lu", 0.8059, 0.4646, 0.7474], ["O", 0.5972, 0.1529, 0.6861], ["Lu", 0.7095, 0.3362, 0.8293], ["O", 0.1159, 0.3492, 0.6901], ["Lu", 0.5513, 0.5479, 0.5864], ["Lu", 0.5524, 0.5031, 0.701], ["O", 0.1537, 0.9294, 0.5324], ["O", 0.6631, 0.5073, 0.9489], ["Lu", 0.547, 0.7962, 0.6413], ["O", 0.8616, 0.3118, 0.7874], ["O", 0.5501, 0.033, 0.7642], ["O", 0.0243, 0.1344, 0.7699], ["Lu", 0.0693, 0.7849, 0.644], ["O", 0.4634, 0.7327, 0.5775], ["Lu", 0.4141, 0.3283, 0.6309], ["Lu", 0.7219, 0.0129, 0.6702], ["Lu", 0.0187, 0.6792, 0.8844], ["O", 0.9946, 0.5006, 0.7453], ["O", 0.5837, 0.8451, 0.8114], ["Lu", 0.0655, 0.7666, 0.5388], ["O", 0.5088, 0.1861, 0.5983], ["Lu", 0.4765, 0.2514, 0.8671], ["O", 0.5268, 0.6922, 0.9364], ["O", 0.3655, 0.8086, 0.6499], ["Lu", 0.0016, 0.3055, 0.7452], ["Lu", 0.9711, 0.9978, 0.7219], ["Lu", 0.9936, 0.2827, 0.6433], ["O", 0.7623, 0.7462, 0.7602], ["Lu", 0.5734, 0.207, 0.7544], ["O", 0.0481, 0.4181, 0.5328], ["Lu", 0.6438, 0.0615, 0.5674], ["O", 0.6949, 0.17, 0.802], ["Lu", 0.6804, 0.9109, 0.7593], ["O", 0.5733, 0.4368, 0.8738], ["O", 0.2764, 0.2708, 0.5812], ["O", 0.8811, 0.3488, 0.692], ["O", 0.717, 0.7462, 0.5199], ["O", 0.3259, 0.1138, 0.5168], ["O", 0.1895, 0.681, 0.7639], ["O", 0.3163, 0.1778, 0.7625], ["Lu", 0.1883, 0.1005, 0.5613], ["O", 0.0284, 0.175, 0.5862], ["O", 0.2871, 0.5292, 0.8194], ["O", 0.5679, 0.1561, 0.5061], ["O", 0.7944, 0.9665, 0.5844], ["O", 0.8814, 0.3543, 0.5942], ["O", 0.338, 0.9839, 0.7028], ["O", 0.1889, 0.9551, 0.9235], ["Lu", 0.9768, 0.4117, 0.9132], ["Lu", 0.6262, 0.6654, 0.7958], ["O", 0.8129, 0.1545, 0.6425], ["Lu", 0.2735, 0.3018, 0.7187], ["Lu", 0.4915, 0.5093, 0.9301], ["O", 0.658, 0.3561, 0.7283], ["O", 0.6045, 0.3925, 0.6318], ["Lu", 0.8195, 0.9542, 0.8993], ["O", 0.5003, 0.6154, 0.6502], ["Lu", 0.8643, 0.1098, 0.8048], ["O", 0.191, 0.1754, 0.8766], ["O", 0.3563, 0.3774, 0.8841], ["O", 0.37, 0.8778, 0.9687], ["O", 0.6336, 0.1774, 0.8836], ["O", 0.2024, 0.7386, 0.5867], ["O", 0.3716, 0.8413, 0.8727], ["Lu", 0.7391, 0.5422, 0.8886], ["O", 0.1605, 0.1541, 0.9693], ["O", 0.9299, 0.8655, 0.5063], ["O", 0.1972, 0.6897, 0.8688], ["O", 0.5086, 0.5638, 0.7609], ["O", 0.1461, 0.6534, 0.4968], ["O", 0.441, 0.0913, 0.8372], ["O", 0.6479, 0.8551, 0.696], ["Lu", 0.178, 0.1706, 0.8064], ["O", 0.1536, 0.3436, 0.7778], ["O", 0.402, 0.3996, 0.6924], ["O", 0.3677, 0.8266, 0.7683], ["O", 0.7222, 0.57, 0.7032], ["Lu", 0.5487, 0.7844, 0.8785], ["O", 0.7366, 0.5306, 0.5724], ["O", 0.7213, 0.5057, 0.8063], ["O", 0.1947, 0.6556, 0.6725], ["O", 0.9229, 0.0806, 0.8692], ["O", 0.0708, 0.4873, 0.8623], ["Lu", 0.2143, 0.4234, 0.5637], ["O", 0.4054, 0.1422, 0.9198], ["Lu", 0.9352, 0.5231, 0.5804], ["O", 0.0935, 0.9479, 0.6167], ["O", 0.3269, 0.3722, 0.5049], ["O", 0.3083, 0.0199, 0.6063], ["Lu", 0.7855, 0.7276, 0.6881], ["O", 0.7744, 0.9588, 0.8232], ["O", 0.5819, 0.9726, 0.6257], ["Lu", 0.1136, 0.523, 0.7983], ["Lu", 0.0644, 0.0913, 0.9114], ["Lu", 0.6072, 0.0303, 0.8351], ["Lu", 0.573, 0.0834, 0.9374], ["O", 0.0975, 0.7177, 0.9453], ["Lu", 0.855, 0.7926, 0.8195], ["Lu", 0.45, 0.0713, 0.6521], ["O", 0.5484, 0.9411, 0.535], ["Lu", 0.3174, 0.8665, 0.5708], ["Lu", 0.7093, 0.3475, 0.5704], ["O", 0.9558, 0.8817, 0.7715], ["O", 0.7983, 0.0401, 0.7344], ["Lu", 0.2618, 0.7743, 0.9252], ["Lu", 0.3175, 0.7204, 0.8184], ["O", 0.9654, 0.6799, 0.6876], ["O", 0.7709, 0.1886, 0.5435], ["O", 0.1214, 0.88, 0.7023], ["O", 0.8697, 0.373, 0.9754], ["O", 0.9255, 0.8258, 0.8785], ["O", 0.6127, 0.2383, 0.9657], ["Lu", 0.5336, 0.7698, 0.517], ["O", 0.5618, 0.5907, 0.5139], ["O", 0.0395, 0.1202, 0.6742], ["O", 0.8993, 0.5707, 0.9131], ["O", 0.6243, 0.9435, 0.8967], ["O", 0.3638, 0.4868, 0.5957], ["Lu", 0.3741, 0.0047, 0.772], ["O", 0.3184, 0.1971, 0.6655], ["O", 0.5449, 0.3887, 0.5443], ["O", 0.8109, 0.3664, 0.8839], ["O", 0.7127, 0.7002, 0.857], ["Lu", 0.456, 0.48, 0.8173], ["Lu", 0.0294, 0.7355, 0.7508], ["Lu", 0.1991, 0.0343, 0.6637], ["O", 0.2344, 0.0057, 0.816], ["Lu", 0.2727, 0.2655, 0.9332], ["O", 0.9623, 0.7199, 0.5935], ["O", 0.5202, 0.3149, 0.8052], ["O", 0.9847, 0.6671, 0.8116], ["Lu", 0.9446, 0.2653, 0.5363], ["O", 0.71, 0.7353, 0.6245], ["O", 0.7552, 0.0727, 0.948], ["O", 0.7968, 0.3835, 0.5086]]}, "structure_after_r2scan": {"lattice_angstrom": [[12.012, 0.0, 0.0], [0.0, 12.012, 0.0], [0.0, 0.0, 31.738]], "sites_fractional": [["In", 0.0379, 0.9855, 0.4822], ["In", 0.2312, 0.2265, 0.4699], ["In", 0.0276, 0.5184, 0.479], ["In", 0.2562, 0.7414, 0.4615], ["In", 0.4589, 0.0032, 0.4852], ["In", 0.7141, 0.221, 0.4793], ["In", 0.4739, 0.4509, 0.4835], ["In", 0.7991, 0.8021, 0.4666], ["P", 0.1179, 0.374, 0.4275], ["As", 0.3719, 0.1168, 0.4221], ["P", 0.1271, 0.8723, 0.4224], ["As", 0.3886, 0.6022, 0.4262], ["P", 0.6163, 0.3641, 0.4297], ["As", 0.8758, 0.1113, 0.4355], ["P", 0.6217, 0.8841, 0.4313], ["As", 0.8748, 0.6202, 0.4262], ["In", 0.9935, 0.2435, 0.382], ["In", 0.243, 0.9976, 0.3754], ["In", 0.0006, 0.7462, 0.3772], ["In", 0.2424, 0.4951, 0.379], ["In", 0.502, 0.2478, 0.3778], ["In", 0.7452, 0.0026, 0.3807], ["In", 0.5104, 0.7497, 0.3811], ["In", 0.7391, 0.4951, 0.3796], ["P", 0.125, 0.125, 0.3312], ["As", 0.375, 0.375, 0.3312], ["P", 0.125, 0.625, 0.3312], ["As", 0.375, 0.875, 0.3312], ["P", 0.625, 0.125, 0.3312], ["As", 0.875, 0.375, 0.3312], ["P", 0.625, 0.625, 0.3312], ["As", 0.875, 0.875, 0.3312], ["In", 0.004, 0.0, 0.2838], ["In", 0.246, 0.25, 0.2838], ["In", 0.004, 0.5, 0.2838], ["In", 0.246, 0.75, 0.2838], ["In", 0.504, 0.0, 0.2838], ["In", 0.746, 0.25, 0.2838], ["In", 0.504, 0.5, 0.2838], ["In", 0.746, 0.75, 0.2838], ["P", 0.125, 0.375, 0.2365], ["As", 0.375, 0.125, 0.2365], ["P", 0.125, 0.875, 0.2365], ["As", 0.375, 0.625, 0.2365], ["P", 0.625, 0.375, 0.2365], ["As", 0.875, 0.125, 0.2365], ["P", 0.625, 0.875, 0.2365], ["As", 0.875, 0.625, 0.2365], ["In", 0.004, 0.25, 0.1892], ["In", 0.246, 0.0, 0.1892], ["In", 0.004, 0.75, 0.1892], ["In", 0.246, 0.5, 0.1892], ["In", 0.504, 0.25, 0.1892], ["In", 0.746, 0.0, 0.1892], ["In", 0.504, 0.75, 0.1892], ["In", 0.746, 0.5, 0.1892], ["P", 0.125, 0.125, 0.1419], ["As", 0.375, 0.375, 0.1419], ["P", 0.125, 0.625, 0.1419], ["As", 0.375, 0.875, 0.1419], ["P", 0.625, 0.125, 0.1419], ["As", 0.875, 0.375, 0.1419], ["P", 0.625, 0.625, 0.1419], ["As", 0.875, 0.875, 0.1419], ["In", 0.0093, 0.998, 0.0953], ["In", 0.2467, 0.2473, 0.0933], ["In", 0.002, 0.505, 0.0927], ["In", 0.2449, 0.7503, 0.0927], ["In", 0.505, 0.0004, 0.0924], ["In", 0.7451, 0.2502, 0.0961], ["In", 0.4963, 0.5106, 0.0964], ["In", 0.7458, 0.7479, 0.0925], ["P", 0.1276, 0.379, 0.0466], ["As", 0.3725, 0.1198, 0.0437], ["P", 0.127, 0.8798, 0.0452], ["As", 0.3698, 0.6229, 0.0441], ["P", 0.6322, 0.3926, 0.0555], ["As", 0.8856, 0.132, 0.0506], ["P", 0.6276, 0.8749, 0.0417], ["As", 0.8797, 0.635, 0.0415], ["In", 0.0122, 0.2508, 0.9993], ["In", 0.2461, 0.9907, 0.9906], ["In", 0.9973, 0.7768, 0.9931], ["In", 0.2528, 0.4836, 0.9925], ["In", 0.4975, 0.2803, 0.0137], ["In", 0.7903, 0.9818, 0.006], ["In", 0.4873, 0.7594, 0.9957], ["In", 0.7626, 0.4858, 0.0009], ["O", 0.3669, 0.8305, 0.5009], ["O", 0.8767, 0.9073, 0.6683], ["Lu", 0.7445, 0.5492, 0.5077], ["O", 0.3131, 0.5799, 0.94], ["O", 0.8988, 0.8998, 0.9651], ["Lu", 0.7668, 0.2379, 0.9379], ["Lu", 0.3224, 0.6392, 0.627], ["Lu", 0.2756, 0.7903, 0.7142], ["O", 0.9603, 0.2148, 0.9368], ["O", 0.3896, 0.3722, 0.9737], ["Lu", 0.3059, 0.9988, 0.8778], ["Lu", 0.2286, 0.4963, 0.8879], ["Lu", 0.9247, 0.0278, 0.618], ["Lu", 0.4339, 0.2254, 0.5413], ["Lu", 0.8018, 0.7783, 0.5762], ["O", 0.9174, 0.6009, 0.5233], ["O", 0.151, 0.3966, 0.9417], ["Lu", 0.0726, 0.5205, 0.6865], ["O", 0.4705, 0.6295, 0.844], ["O", 0.0886, 0.1527, 0.5046], ["Lu", 0.7082, 0.2745, 0.6708], ["O", 0.0602, 0.4606, 0.6235], ["Lu", 0.8016, 0.4478, 0.7487], ["O", 0.5865, 0.1396, 0.689], ["Lu", 0.7051, 0.3216, 0.831], ["O", 0.1153, 0.3426, 0.6931], ["Lu", 0.5493, 0.5338, 0.5883], ["Lu", 0.5486, 0.4892, 0.7027], ["O", 0.1517, 0.919, 0.5333], ["O", 0.6566, 0.4909, 0.9501], ["Lu", 0.5455, 0.782, 0.6435], ["O", 0.8556, 0.2944, 0.7876], ["O", 0.5432, 0.018, 0.7669], ["O", 0.0171, 0.1167, 0.7724], ["Lu", 0.065, 0.7771, 0.6447], ["O", 0.4577, 0.7195, 0.5788], ["Lu", 0.4075, 0.3151, 0.6327], ["Lu", 0.7107, 0.0012, 0.6749], ["Lu", 0.0127, 0.6638, 0.8875], ["O", 0.985, 0.4881, 0.7466], ["O", 0.577, 0.8288, 0.814], ["Lu", 0.0623, 0.7547, 0.5399], ["O", 0.5018, 0.1727, 0.6005], ["Lu", 0.4701, 0.2381, 0.8689], ["O", 0.5216, 0.6797, 0.9389], ["O", 0.3698, 0.793, 0.6557], ["Lu", 0.995, 0.2828, 0.7446], ["Lu", 0.9642, 0.9829, 0.7237], ["Lu", 0.997, 0.2837, 0.6437], ["O", 0.7569, 0.7301, 0.7629], ["Lu", 0.5696, 0.1929, 0.7564], ["O", 0.0462, 0.4099, 0.5356], ["Lu", 0.6432, 0.0473, 0.5707], ["O", 0.6883, 0.1547, 0.8056], ["Lu", 0.672, 0.894, 0.762], ["O", 0.5694, 0.4218, 0.8748], ["O", 0.2718, 0.2579, 0.5821], ["O", 0.8748, 0.3282, 0.6923], ["O", 0.7133, 0.7362, 0.5198], ["O", 0.3213, 0.0996, 0.5181], ["O", 0.1805, 0.6621, 0.765], ["O", 0.3054, 0.1644, 0.7651], ["Lu", 0.182, 0.0906, 0.564], ["O", 0.0234, 0.1669, 0.5883], ["O", 0.2784, 0.5132, 0.8208], ["O", 0.5678, 0.1408, 0.5076], ["O", 0.7939, 0.9496, 0.5813], ["O", 0.8751, 0.3423, 0.5954], ["O", 0.3283, 0.974, 0.7047], ["O", 0.1849, 0.9431, 0.9274], ["Lu", 0.9703, 0.3958, 0.9151], ["Lu", 0.6224, 0.6478, 0.798], ["O", 0.7844, 0.1342, 0.6388], ["Lu", 0.2695, 0.2895, 0.7214], ["Lu", 0.4853, 0.4964, 0.9305], ["O", 0.653, 0.3414, 0.7293], ["O", 0.599, 0.3795, 0.6317], ["Lu", 0.8122, 0.9412, 0.9007], ["O", 0.4982, 0.5993, 0.651], ["Lu", 0.8574, 0.0934, 0.8063], ["O", 0.1823, 0.162, 0.8799], ["O", 0.3521, 0.3653, 0.8868], ["O", 0.3676, 0.8675, 0.9712], ["O", 0.6253, 0.1662, 0.8875], ["O", 0.2001, 0.7348, 0.5882], ["O", 0.3648, 0.8276, 0.875], ["Lu", 0.7343, 0.5266, 0.8896], ["O", 0.1542, 0.1441, 0.9725], ["O", 0.932, 0.8539, 0.5057], ["O", 0.1913, 0.6758, 0.8717], ["O", 0.5043, 0.548, 0.7628], ["O", 0.1456, 0.6421, 0.4984], ["O", 0.4336, 0.0771, 0.8396], ["O", 0.642, 0.8377, 0.6987], ["Lu", 0.1681, 0.1572, 0.8092], ["O", 0.1421, 0.3276, 0.7802], ["O", 0.4015, 0.3823, 0.695], ["O", 0.3552, 0.8149, 0.7709], ["O", 0.7189, 0.5547, 0.7045], ["Lu", 0.5416, 0.7703, 0.8802], ["O", 0.7332, 0.5183, 0.573], ["O", 0.7193, 0.4907, 0.8082], ["O", 0.1909, 0.6493, 0.6726], ["O", 0.9174, 0.0657, 0.8714], ["O", 0.0635, 0.4729, 0.8647], ["Lu", 0.2208, 0.409, 0.5598], ["O", 0.398, 0.1293, 0.9226], ["Lu", 0.929, 0.5113, 0.5818], ["O", 0.0837, 0.9436, 0.6185], ["O", 0.3258, 0.3583, 0.5059], ["O", 0.301, 0.0068, 0.6085], ["Lu", 0.7806, 0.713, 0.6903], ["O", 0.7678, 0.9435, 0.8266], ["O", 0.5775, 0.9586, 0.6285], ["Lu", 0.1044, 0.5045, 0.7998], ["Lu", 0.0561, 0.0759, 0.9146], ["Lu", 0.5997, 0.0164, 0.8378], ["Lu", 0.5645, 0.0683, 0.9405], ["O", 0.0943, 0.7054, 0.9482], ["Lu", 0.8484, 0.7773, 0.8225], ["Lu", 0.4406, 0.0554, 0.654], ["O", 0.5369, 0.9297, 0.539], ["Lu", 0.3132, 0.8616, 0.5682], ["Lu", 0.7062, 0.3335, 0.571], ["O", 0.9497, 0.868, 0.7742], ["O", 0.7903, 0.0257, 0.7383], ["Lu", 0.2591, 0.7602, 0.9277], ["Lu", 0.3095, 0.7049, 0.8203], ["O", 0.9609, 0.6727, 0.6895], ["O", 0.7688, 0.1764, 0.544], ["O", 0.1141, 0.8733, 0.7033], ["O", 0.8646, 0.362, 0.9774], ["O", 0.9153, 0.8078, 0.8826], ["O", 0.6108, 0.2178, 0.9721], ["Lu", 0.5292, 0.7576, 0.5188], ["O", 0.5597, 0.579, 0.5154], ["O", 0.029, 0.1168, 0.6782], ["O", 0.893, 0.5549, 0.9166], ["O", 0.6169, 0.9294, 0.8996], ["O", 0.3572, 0.4742, 0.5973], ["Lu", 0.3661, 0.9929, 0.774], ["O", 0.3101, 0.1852, 0.6675], ["O", 0.5407, 0.3749, 0.5443], ["O", 0.8063, 0.3507, 0.8855], ["O", 0.7053, 0.6843, 0.8593], ["Lu", 0.4476, 0.4648, 0.8187], ["Lu", 0.0202, 0.7199, 0.7539], ["Lu", 0.1883, 0.0276, 0.6663], ["O", 0.2265, 0.9932, 0.8189], ["Lu", 0.2663, 0.2521, 0.9353], ["O", 0.96, 0.7089, 0.5948], ["O", 0.5123, 0.2994, 0.8066], ["O", 0.9788, 0.6533, 0.8152], ["Lu", 0.9423, 0.2552, 0.5369], ["O", 0.7086, 0.7201, 0.6263], ["O", 0.7496, 0.0593, 0.9493], ["O", 0.797, 0.3727, 0.5095]]}, "definitions": "The barrier for holes is the channel's valence edge less the insulator's, and that for electrons is the insulator's conduction edge less the channel's. By our own rule, the glass's valence edge passes over one filled level for every 20 anions, which in oxides usually puts it 0.2 to 0.7 eV under the highest, and with nitrogen can put it further. Its conduction edge passes over up to as many empty levels that are spread over fewer than ten atoms.", "run_times": ["r²SCAN and HSE06 on the channel's crystal in our DFT code (8 atoms): 118 s on 16 vCPUs (AMD EPYC).", "melt, quench and vibrations of the glass with PET-MAD, 6 runs (100 atoms): 776 to 1,995 s each on 4 vCPUs (AMD EPYC, Intel Xeon).", "r²SCAN relaxation of the glass in our DFT code, 6 runs (100 atoms): 135 to 831 s each on 16 vCPUs (AMD EPYC).", "levels of the glass in our DFT code, once with HSE06 and twice with dielectric-dependent PBE0, 6 runs (100 atoms): 531 to 915 s each on 16 vCPUs (AMD EPYC, Intel Xeon).", "melt and quench of the insulator on the channel with PET-MAD, 10 runs (245 atoms): 1,055 to 3,282 s each on 16 vCPUs (AMD EPYC, Intel Xeon).", "r²SCAN relaxation of the stack in our DFT code, 10 runs (245 atoms): 354 to 1,009 s each on 16 vCPUs (AMD EPYC, Intel Xeon)."]}